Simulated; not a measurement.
{"formula": "C23H28NO3P", "space_group": "P1", "property": "spin–orbit splittings at the band edges", "method": {"name": "r²SCAN with spin–orbit coupling", "program": "dft", "known_error": "In our tests on 11 semiconductors with no atom heavier than tellurium, r²SCAN's split-off energies were typically 5% under the measured ones (in Carrier and Wei, arXiv:cond-mat/0403409), while its gaps are usually too narrow, and its spin splittings have had only one test against measurement (Sakano et al., arXiv:1205.3005)."}, "notes": ["The bands, and so the gap, were made self-consistent with spin–orbit coupling, with no atom moved.", "Coordinates of k are in the reciprocal axes of the conventional cell.", "The remaining notes are on the crystal's structure and ground state.", "In a crystal of molecules, the gap in r²SCAN+rVV10 was typically 35 to 45% narrower than by G₀W₀ in our tests."], "values": {"r²SCAN_gap_without_the_coupling_eV": 3.58, "r²SCAN_gap_with_the_coupling_eV": 3.58, "valence_top_at": "zone-boundary point k = (0, 0.5, −0.5)", "conduction_bottom_at": "zone-boundary point k = (0.5, −0.5, 0)", "valence_spin_splitting_meV": 0, "valence_spin_splitting_coefficient_α_eV_Å": "under 0.05", "conduction_spin_splitting_meV": 0, "conduction_spin_splitting_coefficient_α_eV_Å": "under 0.05"}, "structure": {"cell": {"a": 5.722, "b": 9.587, "c": 9.875, "alpha": 109.5, "beta": 93.95, "gamma": 97.87}, "sites": [["C", "1a", 0, 0, 0], ["C", "1a", 0.003, 0.9202, 0.1078], ["C", "1a", 0.1365, 0.0707, 0.6631], ["C", "1a", 0.1702, 0.7555, 0.2118], ["C", "1a", 0.1764, 0.833, 0.1154], ["C", "1a", 0.2465, 0.3054, 0.6183], ["C", "1a", 0.3497, 0.186, 0.6622], ["C", "1a", 0.3542, 0.1821, 0.1035], ["C", "1a", 0.4165, 0.5231, 0.392], ["C", "1a", 0.4505, 0.2835, 0.2114], ["C", "1a", 0.4847, 0.2536, 0.8166], ["C", "1a", 0.5072, 0.1102, 0.5503], ["C", "1a", 0.5027, 0.6423, 0.5188], ["C", "1a", 0.5485, 0.4078, 0.337], ["C", "1a", 0.5994, 0.5351, 0.9035], ["C", "1a", 0.6903, 0.3854, 0.8485], ["C", "1a", 0.7236, 0.6497, 0.5918], ["C", "1a", 0.772, 0.4171, 0.4107], ["C", "1a", 0.8166, 0.8491, 0.2926], ["C", "1a", 0.8245, 0.929, 0.1981], ["C", "1a", 0.8583, 0.5376, 0.5369], ["C", "1a", 0.8859, 0.3858, 0.9624], ["C", "1a", 0.9896, 0.7622, 0.3], ["H", "1a", 0.0127, 0.1239, 0.7353], ["H", "1a", 0.0431, 0.0147, 0.5541], ["H", "1a", 0.1346, 0.2519, 0.5143], ["H", "1a", 0.1385, 0.3648, 0.6982], ["H", "1a", 0.2436, 0.5152, 0.3351], ["H", "1a", 0.3065, 0.6886, 0.217], ["H", "1a", 0.3157, 0.8251, 0.0453], ["H", "1a", 0.387, 0.3871, 0.6051], ["H", "1a", 0.3575, 0.29, 0.8939], ["H", "1a", 0.405, 0.065, 0.4426], ["H", "1a", 0.3971, 0.729, 0.5622], ["H", "1a", 0.4633, 0.5483, 0.8282], ["H", "1a", 0.5271, 0.547, 1.0059], ["H", "1a", 0.5728, 0.0179, 0.5734], ["H", "1a", 0.6599, 0.1902, 0.5466], ["H", "1a", 0.7458, 0.6284, 0.925], ["H", "1a", 0.6753, 0.8546, 0.361], ["H", "1a", 0.6899, 0.9974, 0.1931], ["H", "1a", 0.7671, 0.3769, 0.7479], ["H", "1a", 0.7879, 0.7421, 0.6916], ["H", "1a", 0.8157, 0.3969, 0.0652], ["H", "1a", 0.8752, 0.3287, 0.3678], ["H", "1a", 0.8893, 0.0871, 0.0305], ["H", "1a", 0.9641, 0.2841, 0.9306], ["H", "1a", 0.9228, 0.9224, 0.8928], ["H", "1a", 1.0262, 0.4821, 0.9817], ["H", "1a", 0.9827, 0.701, 0.3746], ["H", "1a", 1.0317, 0.5447, 0.5928], ["P", "1a", 0.3894, 0.9926, 0.8469], ["O", "1a", 0.2052, 0.95, 0.7072], ["O", "1a", 0.4937, 0.8634, 0.8527], ["O", "1a", 0.5766, 0.1291, 0.8475], ["N", "1a", 0.2384, 0.0719, 0.9856]], "relaxed_in": "r²SCAN+rVV10", "starting_structure": "a measured one from the Crystallography Open Database"}, "ground_state": {"method": "r²SCAN+rVV10", "program": "dft", "energy_above_hull_meV_per_atom": 180, "magnetic_order": "none"}, "notes_on_the_results": {"notes": ["Without the coupling, neither edge is a threefold level that lies clear of the other bands, so no split-off energy is given.", "Spins at the valence edge: the band's two branches lie within 1 meV of each other. Near the zone-boundary point k = (0, 0.5, −0.5) they have no splitting that is linear in k, or one with a coefficient under 0.05 eV Å.", "Spins at the conduction edge: the band's two branches lie within 1 meV of each other. Near the zone-boundary point k = (0.5, −0.5, 0) they have no splitting that is linear in k, or one with a coefficient under 0.05 eV Å."]}, "run_times": {"this_property": ["r²SCAN single point, 2 runs (56 atoms): 11 s (24 k-points) and 30 s (96 k-points) on 16 vCPUs (AMD EPYC).", "r²SCAN single point with band energies, 3 runs (56 atoms, 24 k-points): from 15 s (bands at 15 k-points) to 36 s (bands at 84 k-points) on 16 vCPUs (AMD EPYC), summing to 77 s.", "r²SCAN+SOC single point with band energies (56 atoms, 24 k-points, with a search for the band edges over many further k-points): 1.8 min on 16 vCPUs (AMD EPYC).", "Together these used 60 vCPU-minutes."]}}